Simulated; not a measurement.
{"formula": "Sc10Ge3Si3", "space_group": "P-62m", "property": "phonon-limited electrical resistivity", "method": {"name": "Harmonic phonons and their coupling to the electrons by linear response in r²SCAN, without spin–orbit coupling, and then the Boltzmann equation, whose result our own script scales to the converged plasma energy", "program": "dft", "known_error": "In our tests it gave 0.35 to 1.6 times the measured resistivities of 37 compounds, and typically 0.85 times."}, "notes": ["Ge and Si are ordered here on sites with like surroundings, over which a real sample may mix them at random. The resistivity is the ordered model's. Scattering by disorder is left out, and can far outweigh the phonons', so the disordered alloy's may be many times higher.", "The mesh of phonons stands for a supercell 12 Å wide. The electrons' smearing of 0.4 eV, with which the phonons were calculated, can hide a weak charge-density wave. For the sums over the Fermi surface, the phonons and their coupling were interpolated onto a much denser mesh.", "The resistivity that is given without an axis is the inverse of the conductivity's mean over directions, the mean free path is a mean too, and the plasma energy a root mean square.", "The wire is a square one along the best of three directions at right angles, whose walls scatter every electron diffusely. Wires in other directions may differ: in our two tests on cubic metals, they gave up to 7% more in NiAl, and about twice as much in ReO₃.", "The mean free path isn't scaled to the converged plasma energy, and its convergence with the mesh for the Fermi surface wasn't checked. With an eighth of the points on the mesh for the Fermi surface, the resistivity comes out within 1%, and the wire's differs by under 1%. The full mesh's density of states is within 3% of the converged one. The phonons' own mesh wasn't refined.", "In our tests on 20 superconductors, λ in r²SCAN was typically 1.5 times the value inferred from experiment."], "structure": {"cell": {"a": 7.91, "c": 5.869}, "sites": [["Sc", "3f", 0.2415, 0, 0], ["Sc", "3g", 0.7585, 0, 0.5], ["Sc", "4h", "1/3", "2/3", 0.2529], ["Ge", "3f", 0.606, 0, 0], ["Si", "3g", 0.3934, 0, 0.5]], "relaxed_in": "r²SCAN", "starting_structure": "a guess, made by putting other elements into another crystal's structure, and relaxing or resizing it with learned potentials"}, "values": {"resistivity_300K_microohm_cm": 92, "resistivity_by_axis_300K_microohm_cm": {"a": 84, "c": 120}, "resistivity_rise_300K_percent_per_K": 0.38, "resistivity_77K_microohm_cm": 12, "resistivity_of_8nm_wire_along_best_of_three_axes_300K_microohm_cm": 120, "current_weighted_mean_free_path_300K_nm": 4.2, "drude_lifetime_300K_fs": 18, "electronic_thermal_conductivity_by_wiedemann_franz_300K_W_per_m_K": 8.0, "plasma_energy_eV": 1.7, "plasma_energy_by_axis_eV": {"a": 1.8, "c": 1.6}, "root_mean_square_fermi_speed_1e6_m_per_s": 0.2, "states_of_both_spins_at_fermi_level_per_eV_per_atom": 0.57, "electron_phonon_coupling_lambda": 0.24, "transport_electron_phonon_coupling": 0.27, "phonon_energy_below_which_half_of_the_transport_coupling_lies_meV": 22, "phonon_energy_below_which_half_of_the_resistivity_at_77K_lies_meV": 16}, "ground_state": {"method": "r²SCAN", "program": "dft", "energy_above_hull_meV_per_atom": 0, "magnetic_order": "none"}, "notes_on_the_results": {"notes": ["In μΩ cm, the resistivity is 1207 times the transport coupling, λ_tr, over the square of the plasma energy in eV, times 0.93 for how fully 300 K excites the phonons, and times 0.90 for the rest: the current favours the states that scatter least, and the bands change within kT of the Fermi level. The rise with temperature and the value at 77 K are by Ziman's formula, which at 77 K lay 10 to 80% above the full Boltzmann equation in our tests."]}, "run_times": {"this_property": ["r²SCAN single point (16 atoms, 36 k-points): 17 s on 4 vCPUs (Intel Xeon).", "r²SCAN single point (16 atoms, 441 k-points): 23 s on 16 vCPUs (Intel Xeon).", "r²SCAN relaxation (16 atoms, 175 k-points, 2 steps): 13 s on 16 vCPUs (Intel Xeon).", "r²SCAN DFPT electron–phonon coupling with its ground state, Boltzmann resistivity and Eliashberg equations (16 atoms, 6×6×6 k-mesh, 2×2×2 q-mesh, 14×14×14 fine k- and q-mesh): 23 min on 60 vCPUs (Intel Xeon).", "Together these used 23 vCPU-hours."]}}